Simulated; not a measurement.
{"formula": "Fe3Co2Ir", "space_group": "Cmmm", "property": "magnetic ground state among collinear orders", "method": {"name": "r²SCAN", "program": "dft", "known_error": "On metals of V to Ni other than oxides and halides in our tests, it told rightly whether a magnet has a net moment or is an antiferromagnet in 82 of 96, made strong magnets' net moments 14% too large on average, and gave moments to 13 of 22 that have no magnetic order. Its competing phases and elements may have used any of our builds. Put on one zero, their energies agreed within 0.13 meV per atom in nine of ten, but about one magnetic run in fifty ended in another state."}, "notes": ["The moments are spins alone, and a site's is that within a sphere whose radius is about 0.4 of its atom's shortest bond.", "A label such as Fe1 counts that element's sites, in the structure's order.", "The values with spin–orbit coupling rest on a further run, with no atom moved and the spins started along c. All the others leave it out.", "Moments that are too large can reverse the polarisation's sign, as they do in iron.", "r²SCAN puts the magnetic metals Cr, Fe and Co too low in energy beside many of their compounds, so one that has been made can seem unstable, most of all where that element is among its competing phases.", "In our tests r²SCAN made most magnetic metals' net moments too large, a few by over half. A weak moment can be several times too large, and even a large one may not be real.", "The magnetic orders were compared without spin–orbit coupling, which is strong on Ir, and can change which is lowest."], "caution": "Some of these results are doubtful; see the notes after them.", "values": {"magnetic_order": "ferromagnetic", "kind_of_order_is_decided_in_this_method": true, "net_moment_μB_per_formula_unit": 13.98, "magnetisation_T": 2.22, "site_moments_μB": {"Fe1": 3.21, "Fe2": 3.19, "Co1": 1.99, "Co2": 2.03, "Co3": 2.01, "Ir": 0.88}, "spin_polarisation_at_fermi_level_percent": -55, "with_spin_orbit": {"sizes_of_spin_moments_μB": {"Fe": 3.18, "Co": 2.01, "Ir": 0.86}, "net_spin_moment_μB_per_formula_unit": 13.92}, "without_it_on_the_same_k_points": {"sizes_of_spin_moments_μB": {"Fe": 3.19, "Co": 2.01, "Ir": 0.89}, "net_spin_moment_μB_per_formula_unit": 13.96}, "list_of_orders": [{"order": "parallel spins", "energy_meV_per_magnetic_atom": 0}, {"order": "spins opposed in none of the Co1–Fe2 pairs at 2.44 Å, none of the Co3–Fe2 pairs at 2.47 Å, none of the Co3–Fe1 pairs at 2.49 Å, all of the Co3–Fe2 pairs at 2.51 Å and none of the Co2–Fe2 pairs at 2.53 Å", "energy_meV_per_magnetic_atom": 113}, {"order": "spins opposed in none of the Co1–Fe2 pairs at 2.44 Å, none of the Co3–Fe2 pairs at 2.47 Å, none of the Co3–Fe1 pairs at 2.49 Å, none of the Co3–Fe2 pairs at 2.51 Å and all of the Co2–Fe2 pairs at 2.53 Å", "energy_meV_per_magnetic_atom": 135}, {"order": "spins opposed in all of the Co1–Fe2 pairs at 2.44 Å, none of the Co3–Fe2 pairs at 2.47 Å, none of the Co3–Fe1 pairs at 2.49 Å, none of the Co3–Fe2 pairs at 2.51 Å and none of the Co2–Fe2 pairs at 2.53 Å", "energy_meV_per_magnetic_atom": 165}]}, "structure": {"cell": {"a": 4.103, "b": 12.302, "c": 5.819}, "sites": [["Fe", "4k", 0, 0, 0.2421], ["Fe", "8n", 0, 0.3367, 0.2369], ["Co", "2b", 0.5, 0, 0], ["Co", "2c", 0.5, 0, 0.5], ["Co", "4i", 0, 0.1665, 0], ["Ir", "4j", 0, 0.1667, 0.5]], "relaxed_in": "r²SCAN", "starting_structure": "a calculated one from the Alexandria database"}, "ground_state": {"method": "r²SCAN", "program": "dft", "energy_above_hull_meV_per_atom": 16}, "notes_on_the_results": {"notes": ["By their coarse meshes of k-points, the list's energies can be several meV off.", "The polarisation is averaged over about 0.1 eV, and is negative since it favours the minority spin.", "This is the lowest state found from 37 collinear starts. The list's distances and energies, per Fe or Co atom, are from rougher runs with fewer k-points, on the structure relaxed from parallel spins. With the two compared states relaxed and with the full k-points, the best other state lies 98 meV per Fe or Co atom higher. The list leaves out further states, from +196 up."]}}